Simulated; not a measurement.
{"step": "cyclo[CH(SiH)CHCHCHCH]* → cyclo[CH(Si)CHCHCHCH]* + H*", "face": "hexagonal MoSi₂(10-11)", "about": "Part of a network of reactions for the thermal atomic layer deposition of MoSi2 on itself. The slab was cut from the crystal at rev-vdW-DF2's lattice (a = 4.612, c = 6.600 Å), and is 6.8 Å thick, with its lowest 45% of atoms held and Si outermost. In rev-vdW-DF2 it had the lowest surface energy, by only 0.7%, of 24 endings of 6 low-index faces that aren't polar, each in its smallest cell, at chemical potentials midway between those of the film's equilibria with its two neighbouring solids. In rev-vdW-DF2's tests of this slab with Cl, CO and an adatom, a finer k-mesh than the energies' moved an energy of adsorption by up to 0.02 eV (1.5%), a wider cell (where the site was the same) by 0.02 eV (1.3%), and more held layers by 0.03 eV (2.0%), where the percentages are of those energies' mean size. The solid MoSi2 of a cycle's reactions is the usual form, against which this one's static energy is +0.028 eV an atom in rev-vdW-DF2. The film is taken to be this form of the crystal, though it may grow in another, or be amorphous.", "method": "Plane-wave PAW DFT in our DFT code. rev-vdW-DF2 made the structures and vibrations, from starts that learned potentials proposed, and r²SCAN+rVV10, optB88-vdW and RPBE are single points on those structures. optB88-vdW is close kin to rev-vdW-DF2, so their agreement shows little, and RPBE has no dispersion, so it binds large fragments too weakly. A star marks what is adsorbed. Each fragment is alone in its cell on a clean face, where a film that grows is crowded and rough. Energies are electronic, with no zero-point energy unless they say so. The slab is Mo18Si42, with its lowest 27 atoms held, in a cell of 1.07 nm² by 22.5 Å, with a dipole correction. Its k-mesh is 2×2 shifted for structures and 3×3 for energies, which are extrapolated from a Gaussian smearing of 0.2 eV. Each energy had a search for lower electronic states. rev-vdW-DF2's also tested for a magnet, and the other methods have spin only where it found one. Wavenumbers are with the slab held still, so by the reduced mass the stretch of a bond to one of its atoms is too low, by up to about half where that atom is much the lighter. Reactants and products are each at their lowest found, and apart, from runs that aren't among those timed here. Atoms count as bonded within 1.22 times the sum of their covalent radii plus 0.1 Å, and hollows of different stacking aren't told apart.", "search": "The learned potential PET-MAD began 18 scans and 40 guesses with the bonds half made, and refined the lowest, which it also tried at 24 other places. Another learned potential climbed from 32 copies of the lowest tops. DFT tried 2 of the lowest paths, and a lower one may exist. Moves between sites and conformers are taken to be faster than the step. One calculator jumped between all these structures, which is the likely cause of any warning on its trajectory's energy.", "known_errors": ["Against 15 barriers of small molecules on Ru, Rh, Ir and NiAl, derived from measurements (three are those of functionals that match molecular beams, one of them RPBE), the mean absolute error was 0.41 eV (46% of the mean size) in rev-vdW-DF2, 0.50 (55%) in r²SCAN+rVV10, 0.35 (39%) in optB88-vdW and 0.16 (18%) in RPBE. On average rev-vdW-DF2 put the 7 from the gas 0.56 eV (77%) too low, the 5 splittings on the surface 0.29 eV (31%) too low and the 3 recombinations 0.28 eV (22%) too high. In rev-vdW-DF2, 29 differences between them of over 0.2 eV (0.87 on average) were 58% off, and 86% had the right sign. So rev-vdW-DF2 missed our pass mark (0.2 eV and 25%, with differences under 50% off and 85% right in sign). RPBE met it. Trends between faces are barely tested. No measured case had a halogen, a precursor or a large ligand, or was on Mo or a silicide.", "A random 162 steps were searched again on PET-MAD alone, about three times as hard and from another seed. In rev-vdW-DF2 its top was over 0.1 eV lower (about 14% of a typical barrier) in 24, and that much higher in 11. Only 10 of the lower ones were converged saddles that lead to the products, and those were at most 0.5 eV lower.", "As a test of the program alone, VASP made r²SCAN+rVV10 single points on the same structures for 1099 steps of smaller fragments without spin. Its barriers differed from our DFT code's by a mean 0.004 eV (0.6% of their mean size), and by at most 0.03."], "outcome": "The top is a saddle that was converged on DFT's forces, with a negative curvature along its mode. DFT relaxations from its two sides gave the structures before and after it. Those could stop at 0.05 eV/Å, so either may be a shelf and no true minimum.", "top_above_the_reactants_eV": {"rev-vdW-DF2": 0.15, "r²SCAN+rVV10": 0.14, "optB88-vdW": 0.18, "RPBE": 0.14, "range": "0.04 eV, 26% of their mean size (0.04 eV without RPBE)"}, "reaction_energy_eV": {"rev-vdW-DF2": -0.52, "r²SCAN+rVV10": -0.58, "optB88-vdW": -0.47, "RPBE": -0.5, "range": "0.11 eV, 21% of their mean size (0.11 eV without RPBE)", "signs": "agree"}, "rates": {"about": "By transition-state theory, at kT/h over the highest in free energy of the top and the two sides, with no tunnelling, diffusion or count of equivalent paths. Where two fragments meet, a constant is per site, and is to be multiplied by both coverages. The adsorbate's atoms vibrate harmonically on a rigid slab, with imaginary modes and those under 50 cm⁻¹ raised to that, which understates the entropy of what is loosely bound.", "°C": [200, 300, 400], "forward": {"rev-vdW-DF2_zero_point_change_to_the_top_eV": -0.06, "rev-vdW-DF2_prefactor_over_the_top_at_300_°C_per_s": "5.2e+12", "log10_rate_constant_per_s": {"rev-vdW-DF2": [11.7, 11.9, 12.1], "r²SCAN+rVV10": [11.8, 12.0, 12.1], "optB88-vdW": [11.4, 11.7, 11.8], "RPBE": [11.9, 12.0, 12.2], "range": [0.5, 0.3, 0.4], "range_without_RPBE": [0.4, 0.3, 0.3]}}, "backward": {"rev-vdW-DF2_zero_point_change_to_the_top_eV": -0.05, "rev-vdW-DF2_prefactor_over_the_top_at_300_°C_per_s": "6.9e+12", "log10_rate_constant_per_s": {"rev-vdW-DF2": [6.2, 7.4, 8.2], "r²SCAN+rVV10": [5.6, 6.9, 7.8], "optB88-vdW": [6.4, 7.6, 8.4], "RPBE": [6.5, 7.7, 8.5], "range": [0.9, 0.8, 0.7], "range_without_RPBE": [0.8, 0.7, 0.6]}}}, "in_rev-vdW-DF2": {"apart": {"cyclo[CH(SiH)CHCHCHCH]*": "Si to 2 Mo and 3 Si; C to 1 Si (×2)", "H*": "H to 1 Mo and 1 Si", "cyclo[CH(Si)CHCHCHCH]*": "Si to 2 Mo and 3 Si; C to 1 Si (×2)"}, "along_the_path": {"before": {"eV_against_the_top_on_the_structures_mesh": -0.15, "parting_Si1–H2_Å": 1.52, "bonded": "Si to 2 Mo and 3 Si; C to 1 Si (×2)"}, "top": {"eV_against_the_top_on_the_structures_mesh": 0.0, "parting_Si1–H2_Å": 1.88, "bonded": "Si to 2 Mo and 3 Si; H to 1 Si; C to 1 Si (×2)"}, "after": {"eV_against_the_top_on_the_structures_mesh": -0.09, "parting_Si1–H2_Å": 2.61, "bonded": "Si to 2 Mo and 3 Si; H to 1 Si; C to 1 Si (×2)"}}, "at_the_top": {"bonds_to_the_slab_Å": {"Si1–Mo(s)": [2.54, 2.54], "Si1–Si(s)": [2.67, 2.67, 2.69], "H2–Si(s)": [1.65], "C9–Si(s)": [1.98], "C11–Si(s)": [1.95]}, "own_bonds_Å": {"Si1–H2": 1.88, "Si1–C3": 1.95, "C3–C5": 1.49, "C5–C7": 1.35, "C7–C9": 1.5, "C3–C11": 1.56, "C9–C11": 1.56}, "bader_charge_e": -1.44, "bader_charges_e": {"Si1": 0.8, "C3": -0.57, "C5": -0.04, "C7": -0.06, "C9": -0.54, "C11": -0.57}, "work_function_eV": {"clean": 5.07, "with_it": 4.33}, "d_band_centre_of_the_bonded_atoms_when_clean_eV": -0.19, "largest_move_of_a_slab_atom_Å": 0.65, "wavenumbers_cm-1": "162i 104 130 200 217 257 306 353 402 487 629 661 707 713 748 763 840 892 914 968 990 1000 1016 1065 1091 1145 1211 1212 1310 1363 1566 2938 2950 2981 3086 3107", "structure_Å": "Si1 0.00 0.00 0.46; H2 -0.81 -1.61 0.99; C3 0.93 0.67 2.04; H4 1.42 -0.16 2.56; C5 0.06 1.52 2.90; H6 -0.70 1.10 3.57; C7 0.30 2.83 2.74; H8 -0.24 3.64 3.24; C9 1.34 3.10 1.70; H10 2.09 3.86 1.97; C11 1.94 1.69 1.41; H12 2.93 1.59 1.90; Mo(s) 1.12 -0.96 -1.60; Mo(s) -0.39 1.79 -1.29; Si(s) 2.12 1.31 -0.49; Si(s) -1.06 -2.28 -0.49; Si(s) -2.61 0.40 0.03; Si(s) 0.19 3.64 0.18"}}, "run_times": ["a search for a fragment's poses with the learned potential PET-MAD (72 atoms): 708 s on 16 vCPUs (AMD EPYC).", "a search for a step's saddles with the learned potential PET-MAD (72 atoms): 519 s on 16 vCPUs (Intel Xeon).", "rev-vdW-DF2 search for a saddle and its ends in our DFT code, with the learned potential PET-MAD choosing the steps (72 atoms): 556 s on 16 vCPUs (AMD EPYC).", "rev-vdW-DF2 relaxation of a slab in our DFT code (60 atoms): 35 s on 16 vCPUs (Intel Xeon).", "rev-vdW-DF2 single point on a slab in our DFT code, with a search for lower electronic states, 3 runs (60 to 72 atoms): 17 to 354 s each on 16 vCPUs (AMD EPYC, Intel Xeon).", "r²SCAN+rVV10 single point on a slab in our DFT code, with a search for lower electronic states, 2 runs (60 to 72 atoms): 61 to 213 s each on 16 vCPUs (AMD EPYC, Intel Xeon).", "optB88-vdW single point on a slab in our DFT code, with a search for lower electronic states, 2 runs (60 to 72 atoms): 77 to 101 s each on 16 vCPUs (Intel Xeon).", "RPBE single point on a slab in our DFT code, with a search for lower electronic states, 2 runs (60 to 72 atoms): 20 to 34 s each on 16 vCPUs (AMD EPYC, Intel Xeon).", "searches for saddles and their ends with a learned potential, and not DFT (72 atoms): 30 s on one shared H100.", "rev-vdW-DF2 force constants of an adsorbate by finite differences in our DFT code, 2 runs (72 atoms): 304 to 695 s each on 16 vCPUs (AMD EPYC, Intel Xeon)."]}